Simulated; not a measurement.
{"formula": "YSi2", "space_group": "P6/mmm", "property": "vacancy", "of": {"defect": "Y vacancy", "charge": 0}, "method": {"name": "r²SCAN supercell, relaxed in a fixed cell", "program": "dft", "known_error": "In 25 pure metals the vacancy's energy was 0.3 eV from the measured one on average and up to 1.1 eV off; no alloy or metallic compound was checked, and of magnetic compounds only two oxides, whose O vacancies were 0.3 and 0.9 eV too high."}, "notes": ["It is in a supercell of 48 atoms that repeats every 10.7 Å.", "Its cell was run without spin, so no moment was looked for.", "In the compound the chemical potential of Y is at most its element's, and wherever it is lower, the vacancy costs less by as much.", "The remaining notes are on the crystal's structure and ground state.", "A real form can lie above another if it is made at high pressure or temperature. DFT can also misrank two forms, as r²SCAN puts rutile above anatase, and hcp Co above bcc."], "values": {"formation_energy_with_its_atom_put_in_its_element_eV": 3.25, "the_same_with_no_atom_moved_eV": 3.36, "element_as": "hcp Y (space group P6_3/mmc, ferromagnetic in r²SCAN, unlike the real metal; the moments lower it by about 40 meV per atom)", "change_of_net_moment_muB": null}, "structure": {"cell": {"a": 4.066, "c": 4.002}, "sites": [["Y", "1a", 0, 0, 0], ["Si", "2d", "1/3", "2/3", 0.5]], "relaxed_in": "r²SCAN", "starting_structure": "a calculated one from the Materials Project"}, "ground_state": {"method": "r²SCAN", "program": "dft", "energy_above_hull_meV_per_atom": 96, "magnetic_order": "none"}, "notes_on_the_results": {"notes": ["Relaxing moves the nearest atoms: 12 Si by 0.05 Å inwards on average.", "The final run's finer k-points lowered the vacancy's energy by 0.09 eV, which is included. A learned potential (PET-OMat) gave DFT its first guess. It also pushed the atoms around this vacancy to look for other minima, and the lowest that it reached in that way led DFT to the same energy as another starting structure.", "The remaining notes are on the crystal's structure and ground state.", "Another structure of this formula, one from the Materials Project in space group I4_1/amd, lies 17 meV per atom below the crystal."]}, "run_times": {"this_property": ["The learned potential PET-OMat, relaxations of a supercell with a vacancy (47 atoms, 1 defect position): 23 s on 16 vCPUs (Intel Xeon).", "r²SCAN relaxation in a fixed cell, 3 runs (16 k-points): from 14 s (47 atoms, 4 steps) to 33 s (48 atoms, 4 steps) on 16 vCPUs, summing to 72 s.", "r²SCAN single point, 3 runs: from 4 s (3 atoms, 256 k-points) to 33 s (47 atoms, 16 k-points) on 4 vCPUs, summing to 45 s.", "r²SCAN single point (47 atoms, 192 k-points): 41 s on 16 vCPUs (Intel Xeon).", "Together these used 39 vCPU-minutes.", "Its runs, timed or not, include those on the perfect crystal, but not any shared ones behind its element's energy."]}}